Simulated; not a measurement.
{"film": "amorphous In–Ga–Zn oxide (In:Ga:Zn = 3:1:1)", "defect": "one added H", "method": "Plane-wave PAW DFT in VASP 6.6.1, with the potentials In_d, Ga_d_GW, Zn, O and H, at 450 eV, in a periodic amorphous cell of about 72 metal atoms, made self-consistent at the one k-point (¼, ¼, ¼). Each run begins with a rough one in PBEsol, which in a charged cell gives a BRMIX warning, as it starts from neutral atoms. Every run is a single point at a structure that r²SCAN relaxed in our DFT code, in a cell that a learned potential had quenched. A defect's structure is a minimum from a search about one site. It needn't be the lowest there, nor its charge the stable one. The cell has one defect for about 100 O, and a uniform background cancels any charge. Its O are matched to the perfect film's by the least movement, which also names any vacant site, and a distance from the defect is from the nearest of that site and its H. r²SCAN and LAK are meta-GGAs, and HSE06 is a screened hybrid. A quadrupole coupling, as NMR sees it, is C_Q = eQV_zz/h, where V_zz is the largest principal value in size of the electric field gradient at the nucleus, with the atoms at rest and no spin. η is that tensor's asymmetry, from 0 to 1, and near 1 the sign of C_Q means little. Q is 2.85783 for ²H, −25.58 for ¹⁷O, 772 for ¹¹⁵In, 107 for ⁷¹Ga and 122 for ⁶⁷Zn, in mb (Pyykkö, Mol. Phys. 116, 1328, 2018), the last good to 8%. The cores are frozen, so their polarisation is left out. The atoms described are any H, any hydroxyl's O, the nearest metal to any H on metal and, where electrons are trapped, the nearby metal or pair of metals whose spheres gain most s electrons in r²SCAN. Beside an H, those must also match the metals that hold the electrons in our DFT code. If that leaves no O or no metal, the most changed one is added, which is that within 4 Å whose 1s level the defect moves most, up or down. In, Ga and Zn count as bonded to O within 2.65, 2.35 and 2.5 Å, and to H within 2.45, 2.2 and 2.25, and H to O within 1.3.", "film's_making": "The film is modelled by 8 cubic, periodic and stoichiometric cells of 168 atoms, with no surface and no hydrogen of their own. A learned potential cooled each from a melt, at 10 K/ps from 1,900 to 700 K, at no pressure. r²SCAN relaxed the cells to zero pressure, though a cube keeps a shear stress of about 1 GPa, and aged them: it put a vacancy (neutral, and +2) or a proton at each O, or a hydride beside each metal atom, relaxed, undid that and relaxed again, and kept any form that was over 0.04 eV lower with no O–O or metal–metal bond. A wider search can still find lower ones. A sputtered or ALD film isn't made so, and its structure may differ.", "known_errors": "Against PySCF's r²SCAN with all electrons in 11 small molecules, the gradients at In, Ga and Zn were on average 10 to 12% too small with the usual potentials, and 2 to 4% with semicore ones, which free the next s and p shells. With either they were about 4% too small at O, and 3% too large at H. In four cells of amorphous InGaZnO₄, semicore potentials raised In's by 10%, Ga's by 9% and Zn's by 4%. No value here is corrected for that. In five defects' cells with the usual potentials, a cutoff of 600 eV or four k-points moved an element's in r²SCAN by under 1% on average. No larger cell was tried, and no second code has repeated a film.", "lab_check": "Against seven measured couplings of Zn, Ga and O in crystalline oxides and hydroxides, r²SCAN's median miss was 20%, which misses our bar of 15%, LAK's 20% and HSE06's 18%. r²SCAN's were 20 to 26% too small at three Ga, 43% at the one Zn, and up to 17% too large at three O. With semicore potentials, which we tried afterwards, its median miss was 18%. We found none at In or H, or in a film.", "series": "Quadrupole couplings: added H atoms in amorphous In–Ga–Zn oxide (In:Ga:Zn = 3:1:1)", "cell": {"name": "cell 6, site 71", "atoms_with_no_defect": "In42 Ga14 Zn14 O98", "side_Å": 13.04, "film's_density_g/cm³": 6.27}, "charge": "−1", "hydrogen_is": "a hydroxyl", "atoms_within_4_Å_of_the_defect_or_described_below,_by_their_numbers_in_this_cell,_xyz_in_Å": "H 168: 0.00 0.00 0.00; O 71: -0.46 -0.60 -0.67; O 141: 0.93 0.65 1.05; Zn 69: -0.71 1.35 1.99; In 27: -1.52 -1.89 0.87; O 134: -2.00 0.05 1.64; In 0: 2.29 1.22 -0.38; Ga 42: -2.06 -0.12 -1.62; In 23: 1.98 -1.00 1.94; Zn 63: 0.62 -2.30 -1.74; O 140: 0.47 -2.45 1.61; O 111: 1.05 2.03 -1.91; O 75: -1.37 2.78 0.80; O 101: -1.74 1.60 -2.41; O 121: -0.78 -3.23 -0.71; In 24: -0.91 3.10 -1.27; O 73: -1.24 -0.75 -3.16; O 147: 3.40 -0.95 0.44; O 95: 1.71 -1.04 -2.94; In 21: 0.36 0.63 -3.55; Ga 45: -4.34 0.58 -1.04", "about_this_form": ["A wider search in r²SCAN has since found a lower form at this site and charge.", "Its H is bonded as at charge +1, and metals nearby trap the two further electrons. Except in Ga-rich films with no In, such forms nearly always lie over their site's form at +1 in HSE06, even with the Fermi level at the conduction edge.", "The film doesn't go back once this defect is undone, so its changes include a lasting rearrangement."], "nuclei": [{"nucleus": "²H of atom 168", "is": "a hydroxyl's H", "neighbours_(and_how_many_O_each_metal_has)": "nearest O at 1.004 and 1.55 Å; its O has Ga at 1.93 Å (3 O), In at 2.27 Å (6 O), Zn at 2.28 Å (5 O)", "C_Q_MHz": {"r²SCAN": 0.179, "LAK": 0.175, "HSE06": 0.18}, "η": {"r²SCAN": 0.04, "LAK": 0.04, "HSE06": 0.03}}, {"nucleus": "¹⁷O of atom 71", "is": "a hydroxyl's O", "neighbours_(and_how_many_O_each_metal_has)": "Ga at 1.93 Å (3 O), In at 2.27 Å (6 O), Zn at 2.28 Å (5 O); H at 1.004 Å", "from_the_defect_Å": 1.0, "in_the_perfect_film": "Ga at 1.86 Å (4 O), Zn at 2.06 Å (5 O), In at 2.34 Å (6 O), In at 2.48 Å (5 O)", "moved_from_there_Å": 0.49, "in_the_perfect_film_in_r²SCAN": {"C_Q_MHz": -3.24, "η": 0.31}, "C_Q_MHz": {"r²SCAN": -4.14, "LAK": -4.33, "HSE06": -4.21}, "η": {"r²SCAN": 0.55, "LAK": 0.53, "HSE06": 0.49}}, {"nucleus": "⁷¹Ga of atom 42", "is": "a metal with a share of the trapped electrons", "neighbours": "O at 1.86, 1.93 and 1.93 Å; nearest metal Ga at 2.45 Å", "from_the_defect_Å": 2.62, "in_the_perfect_film": "O at 1.82, 1.83, 1.85 and 1.86 Å; nearest metal In at 2.86 Å", "moved_from_there_Å": 0.5, "s_electrons_gained_in_r²SCAN": 0.11, "in_the_perfect_film_in_r²SCAN": {"C_Q_MHz": 18.3, "η": 0.67}, "C_Q_MHz": {"r²SCAN": -33.7, "LAK": -35.3, "HSE06": -35.6}, "η": {"r²SCAN": 0.34, "LAK": 0.31, "HSE06": 0.33}}, {"nucleus": "⁷¹Ga of atom 45", "is": "a metal with a share of the trapped electrons", "neighbours": "O at 1.89, 1.89 and 1.93 Å; nearest metal Ga at 2.45 Å", "from_the_defect_Å": 4.5, "in_the_perfect_film": "O at 1.87, 1.88, 1.89 and 1.89 Å; nearest metal Ga at 3.00 Å", "moved_from_there_Å": 0.28, "s_electrons_gained_in_r²SCAN": 0.09, "in_the_perfect_film_in_r²SCAN": {"C_Q_MHz": -12.4, "η": 0.73}, "C_Q_MHz": {"r²SCAN": -16.9, "LAK": -17.3, "HSE06": -17.5}, "η": {"r²SCAN": 0.38, "LAK": 0.38, "HSE06": 0.37}}], "other_atoms_within_4_Å": {"columns": "the atom (and its neighbours), its distance from the defect in Å, C_Q in MHz in the perfect film in r²SCAN, the same here in r²SCAN, LAK and HSE06, and η here in r²SCAN", "rows": ["O 141 (In2Zn, was In3Zn) 1.55 3.90 3.54 3.33 3.70 0.84", "Zn 69 (4 O) 2.51 -26.2 -23.8 -23.8 -25.0 0.64", "In 27 (6 O) 2.57 -233 140 140 148 0.41", "O 134 (In2Zn) 2.59 4.17 3.48 3.17 3.70 0.69", "In 0 (5 O) 2.62 -353 -345 -344 -368 0.29", "In 23 (5 O) 2.95 110 151 149 160 0.65", "Zn 63 (5 O) 2.95 16.2 -22.1 -22.7 -22.6 0.42", "O 140 (In4) 2.97 2.66 2.36 2.13 2.53 0.77", "O 111 (In4) 2.98 2.27 2.00 1.94 2.07 0.26", "O 75 (In2Zn2) 3.20 3.17 2.67 2.57 2.79 0.52", "O 101 (In2Ga2, was InGa2) 3.38 5.00 4.05 3.82 4.19 0.95", "O 121 (In3Zn) 3.39 2.20 1.82 1.75 1.82 0.76", "In 24 (6 O) 3.47 278 223 221 234 0.65", "O 73 (InGaZn) 3.48 2.95 4.36 4.12 4.50 0.83", "O 147 (In4, was In3) 3.55 4.10 4.44 4.11 4.71 0.72", "O 95 (In3Zn) 3.56 -1.81 1.79 1.57 1.96 0.52", "In 21 (6 O, was 5 O) 3.62 326 258 254 275 0.28"]}, "run_times": ["r²SCAN ground state, with core levels and field gradients, in VASP, 2 runs (168 to 169 atoms): 492 to 889 s each on 16 vCPUs (Intel Xeon).", "LAK ground state, with core levels and field gradients, in VASP (169 atoms): 675 s on 16 vCPUs (Intel Xeon).", "HSE06 ground state, with core levels and field gradients, in VASP (169 atoms): 4,124 s on 16 vCPUs (AMD EPYC)."]}